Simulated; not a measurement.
{"material": "amorphous SiO₂/largely crystalline HfO₂ with an oxide layer of 50% Ce and 50% Po", "family": "dipole layers between amorphous silica and largely crystalline hafnia", "design": {"dopant": "Ce", "codopant": "Po", "share": 50}, "added_cations_1e14_per_cm2": {"Ce": 3.63, "Po": 3.63}, "method": "Learned potentials made this structure. NEP89 quenched the two films, and PET-MAD relaxed them, and then, with every mass set to 25 u, melted the middle of the stack at 5000 K, held it at 3200 K for 4.5 ps, cooled it to 1400 K in 9 ps and then to 100 K, and relaxed it. r²SCAN at 500 eV (PAW, Γ point, dipole correction) then relaxed it for up to 12 steps, towards 0.12 eV/Å. Atoms tagged 0 stayed where the potentials put them, and those tagged 2 moved as one body. The undoped stacks' and crystalline oxides' values were calculated beforehand in the DFT code, with the same PAW files. A threshold shift is the vacuum step of a blank, which is the same stack with a layer of HfO₂, less this stack's.", "check_against_measurements": "This method missed its check: for six elements, differences between mean shifts were 0.32 V off, where 0.25 was allowed and predicting no change gives 0.44. That supports a large change's direction, and not its size. The other quantities are unchecked. No measured shift was compared for Ce. No measured shift was compared for Po.", "limits": "There is no silicon channel, gate metal or fixed charge, and the layer was put at the interface by hand. The potentials have no explicit long-range electrostatics. PET-MAD's energies favour large dipoles more than r²SCAN's do, so it probably exaggerates differences between layers. The slab's free faces can set its gap. The melt's height is fixed by an assumed volume for each oxide, which the added thickness mostly repeats.", "note": "This is one small glass. Its step scatters from glass to glass by 0.6 to 1.2 V, depending on the layer, so only the mean of many is a prediction. A state's shares are as the DFT code divides it among the atoms, and another division would give other shares.", "zero_of_the_shifts": "The blank only adds HfO₂ to HfO₂, which should shift nothing, yet its vacuum step lies 0.26 ± 0.05 V from that of the stack with no layer, for an unknown cause. So the zero of these shifts is unsure by about that much, and those from the blank were mostly more negative than the measured ones.", "threshold_shift_of_all_cells_V": {"mean": -0.741, "standard_error": 0.06, "cells": 122, "mean_from_the_stack_with_no_layer": -0.474}, "r2SCAN": {"vacuum_step_hafnia_less_silica_eV": -0.609, "slab_gap_eV": 1.395, "highest_filled_state_shares": {"O": 0.95, "Si": 0.0, "Hf": 0.04, "Po": 0.0, "Ce": 0.0}, "lowest_empty_state_shares": {"O": 0.04, "Si": 0.0, "Hf": 0.0, "Po": 0.0, "Ce": 0.96}, "threshold_shift_V": -0.494, "largest_force_left_eV_per_angstrom": 0.091, "dopants": {"Ce": {"effective_coordination_number": 4.93, "oxygen_bond_angstrom": 2.239, "share_of_its_oxygens_on_Si": 0.4, "share_of_its_oxygens_on_Hf": 0.75}, "Po": {"effective_coordination_number": 3.85, "oxygen_bond_angstrom": 2.099, "share_of_its_oxygens_on_Si": 0.62, "share_of_its_oxygens_on_Hf": 0.44}}, "Si_O_Si_bridges": 37, "oxygens_on_one_Si": 23, "O_O_bonds": 0}, "structure_from_the_learned_potentials": {"cell_angstrom": [10.5, 10.5, 29.0], "elements": "O Si O Si O O Si Si O Si O Si O O O O Si O O O O Si Si O O O Si O O O O O Si O O O O Si O O O O Si O O Si Si Si O O O Si O O Si O O O O O O Si Si O O O O O Si Si Si Si O O O O O Hf O Hf O Hf O O O O Hf O O O Hf O O O Hf Hf O O O O O Hf O O O Hf O O O O O Hf Hf Hf Hf Hf Hf O O Hf O O O O Hf Hf O Hf O O Hf O Hf O O O O Hf Hf Hf O O O O O O O O Po O Ce Po O O Ce O O Ce Po O O O Po O O O Ce O", "tags": "110001111000001110101000011001101010100010010100000011001001111111111100121211121111221212211211111221221222122112122122212212122222111122121211111111111111111111111111", "positions_angstrom": [[2.02, 0.596, 20.203], [6.159, 2.851, 10.73], [5.775, 4.204, 5.344], [0.482, 7.724, 5.987], [7.397, 4.171, 7.353], [2.674, 3.707, 9.833], [5.618, 10.448, 10.641], [3.973, 8.14, 14.39], [7.056, 2.857, 12.08], [7.151, 4.893, 5.907], [1.87, 5.605, 8.222], [2.647, 4.184, 8.233], [4.549, 8.046, 6.245], [10.038, 4.964, 7.218], [7.084, 2.634, 9.431], [7.703, 5.266, 10.058], [9.162, 5.396, 10.761], [0.224, 9.252, 5.442], [7.555, 7.888, 9.831], [6.677, 8.81, 7.358], [5.32, 4.249, 10.534], [1.114, 0.074, 5.895], [10.056, 5.0, 5.587], [2.691, 8.866, 8.148], [0.391, 0.531, 7.263], [3.569, 3.157, 12.47], [2.733, 4.082, 11.438], [0.072, 7.45, 7.562], [1.223, 1.496, 5.114], [10.285, 5.951, 9.736], [9.963, 9.696, 11.252], [8.544, 4.627, 5.083], [2.737, 9.263, 9.725], [0.797, 4.043, 5.107], [1.23, 4.062, 12.16], [3.434, 2.932, 5.398], [6.694, 10.282, 9.427], [5.918, 7.465, 6.876], [4.088, 4.281, 7.497], [10.306, 6.548, 5.105], [0.131, 8.347, 17.196], [8.363, 1.619, 7.448], [0.286, 5.98, 8.243], [0.515, 1.594, 11.786], [2.669, 10.062, 5.948], [10.417, 3.082, 12.107], [9.507, 0.617, 8.071], [7.537, 9.067, 8.703], [5.611, 6.534, 8.168], [2.092, 7.518, 5.935], [8.942, 9.605, 8.175], [4.738, 3.371, 6.301], [9.438, 2.896, 13.387], [9.916, 1.188, 9.519], [7.131, 2.637, 7.838], [1.788, 3.089, 7.36], [9.263, 6.449, 11.961], [5.706, 2.26, 7.071], [6.842, 6.506, 5.939], [7.6, 4.666, 13.965], [4.252, 9.581, 10.249], [0.28, 0.439, 10.647], [7.799, 3.136, 13.512], [4.147, 6.639, 14.907], [3.155, 5.66, 11.591], [3.18, 8.166, 12.916], [2.067, 7.935, 10.42], [1.758, 0.0, 10.104], [0.579, 6.807, 19.986], [3.655, 2.4, 13.931], [1.808, 2.898, 5.723], [3.081, 8.616, 6.583], [7.661, 2.97, 17.899], [2.033, 9.115, 23.913], [7.128, 2.12, 14.587], [5.534, 9.113, 23.909], [8.933, 2.667, 20.048], [0.552, 5.933, 16.699], [7.139, 8.464, 19.151], [3.784, 2.715, 23.475], [10.448, 0.334, 18.132], [3.743, 6.439, 19.575], [0.34, 8.493, 13.634], [8.026, 8.823, 16.772], [3.786, 4.185, 22.085], [7.286, 4.184, 22.094], [3.827, 5.167, 16.226], [2.042, 6.672, 23.858], [0.201, 5.831, 18.646], [0.283, 4.188, 22.097], [7.283, 2.711, 23.48], [9.023, 0.106, 20.276], [7.381, 0.346, 18.291], [9.033, 6.671, 23.865], [3.886, 1.244, 19.528], [9.096, 9.324, 18.564], [5.416, 2.522, 19.044], [3.769, 5.096, 18.186], [2.352, 6.945, 16.821], [2.037, 3.864, 23.905], [7.288, 1.458, 21.894], [7.186, 1.655, 19.752], [3.792, 6.713, 21.899], [0.276, 1.462, 21.899], [8.889, 5.328, 20.34], [5.536, 5.302, 22.382], [0.281, 9.433, 22.1], [7.287, 6.711, 21.903], [9.75, 6.722, 15.465], [3.782, 9.433, 22.093], [9.032, 3.862, 23.913], [6.306, 0.142, 14.109], [9.418, 8.795, 15.328], [3.785, 7.964, 23.486], [5.966, 9.502, 17.777], [0.283, 7.966, 23.493], [9.034, 5.303, 22.389], [0.477, 3.037, 18.652], [5.535, 1.419, 23.845], [7.284, 7.963, 23.489], [3.783, 1.458, 21.894], [0.335, 0.036, 15.382], [7.286, 9.43, 22.095], [5.535, 6.669, 23.859], [9.209, 4.178, 18.637], [0.282, 2.715, 23.483], [5.599, 5.828, 20.198], [5.535, 0.047, 22.376], [0.286, 6.714, 21.908], [9.032, 9.114, 23.917], [2.032, 0.05, 22.382], [5.531, 3.861, 23.906], [0.128, 1.415, 19.799], [1.889, 4.53, 16.013], [7.969, 7.628, 14.137], [4.265, 10.495, 18.081], [2.032, 1.423, 23.85], [9.032, 0.051, 22.383], [7.424, 6.622, 19.766], [2.037, 5.304, 22.383], [5.38, 8.858, 14.358], [9.03, 1.42, 23.856], [4.361, 7.968, 18.343], [5.562, 0.309, 20.315], [8.33, 10.057, 13.984], [6.361, 9.941, 12.005], [5.989, 0.276, 16.106], [4.198, 3.337, 15.152], [1.644, 7.012, 12.151], [9.806, 4.276, 16.635], [7.693, 5.866, 15.69], [1.623, 10.253, 13.894], [2.177, 1.866, 14.47], [7.914, 5.824, 17.976], [6.013, 2.507, 16.737], [5.905, 4.747, 16.364], [9.708, 7.809, 19.807], [1.159, 2.421, 16.653], [5.976, 6.247, 10.144], [9.51, 3.83, 10.999], [2.765, 2.058, 17.717], [1.856, 7.87, 19.513], [2.225, 8.809, 17.639], [5.21, 1.52, 10.751], [4.573, 1.108, 13.684], [1.894, 5.697, 20.369], [8.451, 8.555, 12.32], [2.884, 9.144, 15.221]]}, "structure_after_r2SCAN": {"cell_angstrom": [10.5, 10.5, 29.0], "elements": "O Si O Si O O Si Si O Si O Si O O O O Si O O O O Si Si O O O Si O O O O O Si O O O O Si O O O O Si O O Si Si Si O O O Si O O Si O O O O O O Si Si O O O O O Si Si Si Si O O O O O Hf O Hf O Hf O O O O Hf O O O Hf O O O Hf Hf O O O O O Hf O O O Hf O O O O O Hf Hf Hf Hf Hf Hf O O Hf O O O O Hf Hf O Hf O O Hf O Hf O O O O Hf Hf Hf O O O O O O O O Po O Ce Po O O Ce O O Ce Po O O O Po O O O Ce O", "tags": "110001111000001110101000011001101010100010010100000011001001111111111100121211121111221212211211111221221222122112122122212212122222111122121211111111111111111111111111", "positions_angstrom": [[2.04, 0.729, 20.009], [6.166, 2.836, 10.713], [5.775, 4.204, 5.344], [0.482, 7.724, 5.987], [7.397, 4.171, 7.353], [2.687, 3.701, 9.817], [5.604, 10.45, 10.625], [3.953, 8.206, 14.238], [7.084, 2.792, 12.047], [7.151, 4.893, 5.907], [1.87, 5.605, 8.222], [2.647, 4.184, 8.233], [4.549, 8.046, 6.245], [10.038, 4.964, 7.218], [7.103, 2.631, 9.425], [7.726, 5.294, 9.983], [9.158, 5.427, 10.743], [0.224, 9.252, 5.442], [7.544, 7.903, 9.836], [6.677, 8.81, 7.358], [5.355, 4.252, 10.51], [1.114, 0.074, 5.895], [10.056, 5.0, 5.587], [2.691, 8.866, 8.148], [0.391, 0.531, 7.263], [3.629, 3.213, 12.405], [2.759, 4.136, 11.403], [0.072, 7.45, 7.562], [1.223, 1.496, 5.114], [10.315, 5.945, 9.74], [9.997, 9.746, 11.159], [8.544, 4.627, 5.083], [2.733, 9.288, 9.708], [0.797, 4.043, 5.107], [1.258, 4.101, 12.142], [3.434, 2.932, 5.398], [6.712, 10.286, 9.436], [5.918, 7.465, 6.876], [4.088, 4.281, 7.497], [10.306, 6.548, 5.105], [0.224, 8.428, 16.981], [8.363, 1.619, 7.448], [0.286, 5.98, 8.243], [0.56, 1.641, 11.732], [2.669, 10.062, 5.948], [10.452, 3.118, 12.085], [9.507, 0.617, 8.071], [7.537, 9.067, 8.703], [5.611, 6.534, 8.168], [2.092, 7.518, 5.935], [8.942, 9.605, 8.175], [4.738, 3.371, 6.301], [9.488, 2.872, 13.368], [9.936, 1.247, 9.483], [7.131, 2.637, 7.838], [1.788, 3.089, 7.36], [9.229, 6.512, 11.906], [5.706, 2.26, 7.071], [6.842, 6.506, 5.939], [7.635, 4.645, 13.863], [4.259, 9.569, 10.213], [0.316, 0.492, 10.592], [7.844, 3.112, 13.459], [3.975, 6.66, 14.625], [3.164, 5.713, 11.496], [3.224, 8.279, 12.741], [1.986, 8.0, 10.389], [1.805, 0.07, 10.07], [0.627, 6.946, 19.801], [3.729, 2.46, 13.856], [1.808, 2.898, 5.723], [3.081, 8.616, 6.583], [7.732, 3.154, 17.73], [2.092, 9.239, 23.681], [7.186, 2.119, 14.566], [5.592, 9.237, 23.677], [9.027, 2.828, 19.86], [0.644, 6.092, 16.513], [7.217, 8.612, 18.992], [3.843, 2.84, 23.243], [10.605, 0.413, 17.93], [3.805, 6.551, 19.385], [0.467, 8.615, 13.407], [8.197, 8.927, 16.57], [3.845, 4.309, 21.852], [7.344, 4.308, 21.861], [3.866, 5.288, 16.081], [2.101, 6.796, 23.626], [0.262, 5.974, 18.449], [0.342, 4.312, 21.865], [7.341, 2.835, 23.248], [9.084, 0.264, 20.048], [7.544, 0.5, 18.07], [9.091, 6.795, 23.633], [3.832, 1.459, 19.327], [9.149, 9.449, 18.337], [5.496, 2.569, 18.792], [3.866, 5.165, 18.033], [2.478, 7.024, 16.75], [2.096, 3.988, 23.673], [7.346, 1.583, 21.662], [7.325, 1.798, 19.515], [3.85, 6.837, 21.667], [0.334, 1.586, 21.667], [8.945, 5.477, 20.121], [5.595, 5.426, 22.149], [0.34, 9.558, 21.867], [7.345, 6.836, 21.67], [9.933, 6.832, 15.164], [3.841, 9.557, 21.86], [9.09, 3.986, 23.681], [6.322, 0.128, 14.185], [9.534, 8.877, 15.155], [3.843, 8.088, 23.254], [5.845, 9.781, 18.005], [0.342, 8.091, 23.261], [9.092, 5.427, 22.157], [0.512, 3.153, 18.41], [5.593, 1.543, 23.613], [7.342, 8.088, 23.257], [3.841, 1.582, 21.661], [0.388, 0.135, 15.171], [7.344, 9.555, 21.863], [5.594, 6.793, 23.627], [9.274, 4.341, 18.448], [0.34, 2.839, 23.251], [5.66, 5.937, 19.989], [5.593, 0.171, 22.144], [0.344, 6.838, 21.675], [9.09, 9.239, 23.685], [2.09, 0.175, 22.15], [5.59, 3.985, 23.674], [0.181, 1.537, 19.587], [1.926, 4.622, 15.839], [8.003, 7.693, 14.018], [3.984, 10.555, 18.01], [2.09, 1.547, 23.618], [9.09, 0.175, 22.151], [7.465, 6.761, 19.56], [2.095, 5.428, 22.151], [5.394, 8.844, 14.331], [9.088, 1.544, 23.624], [4.469, 8.097, 18.234], [5.624, 0.32, 19.939], [8.34, 10.127, 13.846], [6.315, 9.938, 11.994], [5.88, 0.362, 16.146], [4.253, 3.424, 15.056], [1.676, 7.084, 12.116], [9.825, 4.484, 16.42], [7.828, 5.961, 15.526], [1.694, 10.352, 13.724], [2.241, 1.94, 14.353], [7.965, 5.967, 17.78], [6.047, 2.688, 16.577], [5.938, 4.948, 16.161], [9.757, 7.94, 19.588], [1.206, 2.557, 16.456], [5.988, 6.214, 10.119], [9.507, 3.866, 11.016], [2.846, 2.29, 17.615], [1.897, 8.04, 19.368], [2.267, 8.935, 17.518], [5.193, 1.524, 10.709], [4.65, 1.16, 13.654], [1.953, 5.817, 20.137], [8.404, 8.643, 12.174], [2.882, 9.223, 15.057]]}, "run_times": ["melt and quench of 2 cells with the learned potential PET-MAD, 64 runs (168 atoms): 2,161 to 6,933 s each on 4 vCPUs (AMD EPYC, Intel Xeon).", "r²SCAN relaxation, 127 runs (168 atoms): 713 to 6,654 s each on 16 vCPUs (AMD EPYC, Intel Xeon).", "HSE06 single point, 4 runs (168 atoms): 959 to 1,657 s each on 16 vCPUs (AMD EPYC, Intel Xeon).", "r²SCAN relaxation, with no result as it passed its time limit: 21,604 s on 16 vCPUs (Intel Xeon)."]}